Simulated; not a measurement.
{"formula": "FeNi2PtN", "space_group": "P4/mmm", "property": "magnetic ground state among collinear orders", "method": {"name": "r²SCAN", "program": "dft", "known_error": "On metals of V to Ni other than oxides and halides in our tests, it told rightly whether a magnet has a net moment or is an antiferromagnet in 82 of 96, made strong magnets' net moments 14% too large on average, and gave moments to 13 of 22 that have no magnetic order. Its competing phases and elements may have used any of our builds. Put on one zero, their energies agreed within 0.13 meV per atom in nine of ten, but about one magnetic run in fifty ended in another state."}, "notes": ["The moments are spins alone, and a site's is that within a sphere whose radius is about 0.4 of its atom's shortest bond.", "The values with spin–orbit coupling rest on a further run, with no atom moved and the spins started along c. All the others leave it out.", "Moments that are too large can reverse the polarisation's sign, as they do in iron.", "In our tests r²SCAN made most magnetic metals' net moments too large, a few by over half. A weak moment can be several times too large, and even a large one may not be real."], "caution": "Some of these results are doubtful; see the notes after them.", "values": {"magnetic_order": "ferromagnetic", "kind_of_order_is_decided_in_this_method": true, "net_moment_μB_per_formula_unit": 4.3, "magnetisation_T": 0.91, "site_moments_μB": {"Fe": 2.86, "Ni": 0.45, "Pt": 0.4}, "spin_polarisation_at_fermi_level_percent": -56, "with_spin_orbit": {"sizes_of_spin_moments_μB": {"Fe": 2.84, "Ni": 0.45, "Pt": 0.39}, "net_spin_moment_μB_per_formula_unit": 4.27}, "without_it_on_the_same_k_points": {"sizes_of_spin_moments_μB": {"Fe": 2.85, "Ni": 0.46, "Pt": 0.4}, "net_spin_moment_μB_per_formula_unit": 4.3}, "list_of_orders": [{"order": "parallel spins", "energy_meV_per_magnetic_atom": 0}, {"order": "spins opposed in none of the Fe–Fe pairs at 3.79 Å and half at 3.84 Å", "energy_meV_per_magnetic_atom": 48}, {"order": "spins opposed in half of the Fe–Fe pairs at 3.79 Å and all at 3.84 Å", "energy_meV_per_magnetic_atom": 100}, {"order": "spins opposed in none of the Fe–Fe pairs at 3.79 Å and all at 3.84 Å", "energy_meV_per_magnetic_atom": 107}]}, "structure": {"cell": {"a": 3.787, "c": 3.842}, "sites": [["Fe", "1a", 0, 0, 0], ["Ni", "2e", 0, 0.5, 0.5], ["Pt", "1c", 0.5, 0.5, 0], ["N", "1b", 0, 0, 0.5]], "relaxed_in": "r²SCAN", "starting_structure": "a calculated one from the Alexandria database"}, "ground_state": {"method": "r²SCAN", "program": "dft", "energy_above_hull_meV_per_atom": 30}, "notes_on_the_results": {"notes": ["By their coarse meshes of k-points, the list's energies can be several meV off.", "The polarisation is averaged over about 0.1 eV, and is negative since it favours the minority spin.", "The pairs that N bridges at over 140° are Ni–N–Ni at 3.79 Å (180°); and Fe–N–Fe at 3.84 Å (180°).", "This is the lowest state found from nine collinear starts. The list's distances and energies, per Fe, are from rougher runs with fewer k-points, on the structure relaxed from parallel spins. With the two compared states relaxed and with the full k-points, the best other state of short period (spins opposed in half of the pairs at 3.79 Å and all at 3.84 Å) lies 102 meV per Fe higher. An order that turns over less often, as with two layers up and two down, or unevenly, as with one spin in four, lies closer to parallel spins, at +48 meV per Fe with the full k-points, but isn't counted as the best other state. The list leaves out further states, from +110 up."]}}